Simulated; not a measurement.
{"formula": "Ca5MgAg6", "space_group": "Immm", "property": "Bader charges", "method": {"name": "r²SCAN, with Bader's analysis of the density", "program": "our DFT code", "known_error": "In our tests on over 100 crystals, our DFT code's and VASP's mean charges of an element differed by 0.01 e in the median, and by about 0.3 e at most, in perchlorates, where our DFT code's match a calculation with all the electrons."}, "notes": ["Sites are numbered by element in the order of the structure's list, and are given only where an element's atoms differ by 0.05 e or more.", "A Bader charge is not an oxidation state: in a salt it's usually smaller, and in an alloy it also counts how the atoms share the space.", "Our own script averages the atoms' charges, and gives any maximum of the density on a bond between two like atoms of a non-metal or metalloid to those atoms.", "Electrons between the atoms, as in an electride, count as an atom's unless the density has a maximum there."], "structure": {"cell": {"a": 5.202, "b": 7.162, "c": 15.402}, "sites": [["Ca", "2a", 0, 0, 0], ["Ca", "4i", 0, 0, 0.3243], ["Ca", "4j", 0.5, 0, 0.1619], ["Mg", "2d", 0.5, 0, 0.5], ["Ag", "4h", 0, 0.2148, 0.5], ["Ag", "8l", 0, 0.2734, 0.1559]], "relaxed_in": "r²SCAN", "starting_structure": "a calculated one from the Alexandria database"}, "values": {"mean_charges_e": {"Ca": 1.33, "Mg": 1.47, "Ag": -1.36}, "charges_of_unlike_sites_e": {"Ag1": -1.28, "Ag2": -1.39}, "mean_basin_volumes_Å3": {"Ca": 15.0, "Mg": 7.7, "Ag": 34.0}}, "ground_state": {"method": "r²SCAN", "program": "our DFT code", "energy_above_hull_meV_per_atom": 40, "magnetic_order": "none"}, "run_times": {"this_property": ["Our DFT code, r²SCAN single point with Bader charges (12 atoms, 320 k-points): 14 s on 16 vCPUs (AMD EPYC)."]}}